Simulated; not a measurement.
{"formula": "Rb4As2Se5", "space_group": "Cm", "property": "Bader charges", "method": {"name": "r²SCAN+rVV10, with Bader's analysis of the density", "program": "our DFT code", "known_error": "In our tests on over 100 crystals, our DFT code's and VASP's mean charges of an element differed by 0.01 e in the median, and by about 0.3 e at most, in perchlorates, where our DFT code's match a calculation with all the electrons."}, "notes": ["Sites are numbered by element in the order of the structure's list, and are given only where an element's atoms differ by 0.05 e or more.", "A Bader charge is not an oxidation state: in a salt it's usually smaller, and in an alloy it also counts how the atoms share the space.", "Our own script averages the atoms' charges, and gives any maximum of the density on a bond between two like atoms of a non-metal or metalloid to those atoms.", "The remaining notes are on the crystal's structure and ground state.", "The gap in r²SCAN+rVV10 is typically 20 to 30% too narrow, by our tests."], "structure": {"cell": {"a": 11.124, "b": 7.94, "c": 9.468, "beta": 106.3}, "sites": [["Rb", "2a", 0, 0, 0], ["Rb", "2a", 0.1314, 0, 0.5921], ["Rb", "2a", 0.3533, 0, 0.341], ["Rb", "2a", 0.6767, 0, 0.6265], ["As", "2a", 0.4524, 0, 0.8667], ["As", "2a", 0.7096, 0, 0.2527], ["Se", "2a", 0.6803, 0, 0.9861], ["Se", "4b", 0.0933, 0.2647, 0.2924], ["Se", "4b", 0.4284, 0.2285, 0.7001]], "relaxed_in": "r²SCAN+rVV10", "starting_structure": "a calculated one from the Alexandria database"}, "values": {"mean_charges_e": {"Rb": 0.81, "As": 0.46, "Se": -0.83}, "charges_of_unlike_sites_e": {"Se1": -0.6, "Se2": -0.88, "Se3": -0.9}, "mean_basin_volumes_Å3": {"Rb": 29.2, "As": 28.9, "Se": 41.8}}, "ground_state": {"method": "r²SCAN+rVV10", "program": "our DFT code", "energy_above_hull_meV_per_atom": 32, "magnetic_order": "none"}, "notes_on_the_results": {"notes": ["The basins leave out 4% of the cell, where the density is under 0.001 electrons per bohr³.", "The remaining notes are on the crystal's structure and ground state.", "The crystal lies 32 meV per atom above another structure of this formula, one built by analogy with a form of K₄As₂Se₅, in space group P2_1/c."]}, "run_times": {"this_property": ["Our DFT code, r²SCAN+rVV10 single point with Bader charges (11 atoms, 96 k-points): 23 s on 16 vCPUs (Intel Xeon)."]}}